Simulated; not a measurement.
{"formula": "La3Cu4Au2", "space_group": "C2/m", "property": "relaxed structure and formation energy", "method": {"name": "r²SCAN", "program": "our DFT code", "known_error": "On alloys and other crystals with few anions or none in our tests, it missed measured formation enthalpies by 0.05 eV per atom and volumes by 1.5% on average. Its competing phases and elements may have used any of our builds. Put on one zero, their energies agreed within 0.13 meV per atom in nine of ten, but about one magnetic run in fifty ended in another state."}, "notes": ["A learned potential took the relaxation's first steps, and DFT finished it. No distortion of lower symmetry was looked for, except any that an order of spins or orbitals brings, so the crystal may be unstable against one.", "The values with spin–orbit coupling rest on a further run, with no atom moved. All the others leave it out. In our tests on six compounds, our DFT code and VASP differed by 0.01 eV per atom on average in the coupling's effect on the formation energy.", "The hull is built from a list of measured and predicted phases of these elements, in the same method. Most of those were relaxed by a learned potential and then loosely by DFT, which in a few left the potential's cell as it was.", "In our tests the cohesive energies of 22 transition metals missed by 0.4 eV per atom on average, and a compound carries its elements' errors in proportion.", "The states at the Fermi level are averaged over about 0.1 eV.", "A label such as La1 counts that element's sites, in the structure's order.", "The formation energy is relative to double hcp La, fcc Cu and fcc Au.", "Our list of phases has no other structure of this formula, so none was compared."], "values": {"formation_energy_eV_per_atom": -0.466, "energy_above_hull_meV_per_atom": 17, "cohesive_energy_eV_per_atom": 4.27, "band_gap_eV": 0.0, "states_at_fermi_level_per_eV_per_atom": 0.62, "unenhanced_sommerfeld_coefficient_mJ_per_K2_per_mol_of_atoms": 1.46, "density_g_per_cm3": 8.95, "volume_Å3_per_atom": 21.95, "magnetic_order": "none", "formation_energy_with_spin_orbit_eV_per_atom": -0.48, "band_gap_with_spin_orbit_eV": 0.0, "states_at_fermi_level_with_spin_orbit_per_eV_per_atom": 0.63, "dimensions_of_bonding": 3, "is_polar": false, "nearest_neighbours_Å": {"Cu–Cu": 2.42, "Cu–Au": 2.61, "La–Cu": 3.12}, "neighbours": {"La1": "8 Cu (2 at 3.14, 4 at 3.26 and 2 at 3.28 Å), 4 Au at 3.20 Å and 2 La at 3.87 Å", "La2": "8 Cu at 3.12 to 3.32 Å, 4 Au (2 at 3.20, 1 at 3.23 and 1 at 3.25 Å) and 2 La at 3.85 and 3.87 Å", "Cu1": "1 Cu at 2.42 Å, 2 Au at 2.61 Å and 6 La at 3.16 to 3.32 Å", "Cu2": "2 Cu at 2.47 Å, 1 Au at 2.63 Å and 6 La at 3.12 to 3.26 Å", "Au": "3 Cu (2 at 2.61 and 1 at 2.63 Å) and 6 La (4 at 3.20, 1 at 3.23 and 1 at 3.25 Å)"}, "lowest_mixture_of_other_formulas": [{"formula": "LaAu", "space_group": "Cmcm", "share_of_atoms": 0.444, "formation_energy_eV_per_atom": -0.9, "structure_is_from": "the Materials Project"}, {"formula": "LaCu5", "space_group": "P6/mmm", "share_of_atoms": 0.444, "formation_energy_eV_per_atom": -0.137, "structure_is_from": "the Materials Project"}, {"formula": "LaCu2", "space_group": "P6/mmm", "share_of_atoms": 0.111, "formation_energy_eV_per_atom": -0.195, "structure_is_from": "the Materials Project"}], "energy_above_that_mixture_meV_per_atom": 17}, "structure": {"cell": {"a": 10.956, "b": 4.413, "c": 8.617, "beta": 108.48}, "sites": [["La", "2a", 0, 0, 0], ["La", "4i", 0.3356, 0, 0.3303], ["Cu", "4i", 0.0532, 0, 0.3965], ["Cu", "4i", 0.2723, 0, 0.9509], ["Au", "4i", 0.3853, 0, 0.7228]], "relaxed_in": "r²SCAN", "before_relaxation": {"source": "a calculated one from the Alexandria database", "space_group": "C2/m", "cell": {"a": 10.985, "b": 4.483, "c": 8.62, "beta": 109.12}, "sites": [["La", "2a", 0, 0, 0], ["La", "4i", 0.3356, 0, 0.33], ["Cu", "4i", 0.0537, 0, 0.3959], ["Cu", "4i", 0.2712, 0, 0.9507], ["Au", "4i", 0.3851, 0, 0.7221]]}}, "notes_on_the_results": {"notes": ["The relaxed crystal is itself among the listed phases, one from Alexandria.", "No lower state came from starting with parallel or opposed spins."]}, "run_times": {"relaxation_and_ground_state": ["The learned potential PET-MAD, first guess at the structure, which DFT may not use (9 atoms): 10 s on 4 vCPUs (AMD EPYC).", "Our DFT code, r²SCAN single point, 3 runs (9 atoms): from 15 s (180 k-points, light settings) to 18 s (192 k-points, light settings) on 4 vCPUs (AMD EPYC), summing to 50 s.", "Our DFT code, r²SCAN single point, 9 runs: from 9 s (9 atoms, 180 k-points, spin-polarised, light settings) to 21 s (18 atoms, 90 k-points, spin-polarised, light settings) on 16 vCPUs (AMD EPYC), summing to 2.0 min.", "Our DFT code, r²SCAN relaxation, 2 runs (9 atoms, 5 steps): 13 s (240 k-points) and 18 s (480 k-points) on 16 vCPUs (AMD EPYC).", "Our DFT code, r²SCAN single point with band energies (9 atoms, 240 k-points, bands at 346 k-points): 23 s on 16 vCPUs (AMD EPYC).", "Our DFT code, r²SCAN single point with density of states (9 atoms, 98 k-points, 784-point k-mesh for the density of states): 13 s on 16 vCPUs (AMD EPYC).", "Our DFT code, r²SCAN+SOC single point with density of states (9 atoms, 98 k-points, 784-point k-mesh for the density of states): 42 s on 16 vCPUs (AMD EPYC).", "Together these used 65 vCPU-minutes."]}}